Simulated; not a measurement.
{"formula": "NbMn2", "space_group": "P6_3/mmc", "property": "phonon-limited electrical resistivity", "method": {"name": "An attempt at harmonic phonons and their coupling to the electrons by linear response in r²SCAN, without spin–orbit coupling, and then at the Boltzmann equation, whose result our own script scales to the converged plasma energy", "program": "dft", "known_error": "In our tests it gave 0.35 to 1.6 times the measured resistivities of 37 compounds, and typically 0.85 times."}, "notes": ["Its metals are perfectly ordered here, and a real alloy of them may not be. The resistivity is the ordered model's. Scattering by disorder is left out, and can far outweigh the phonons', so the disordered alloy's may be many times higher.", "The remaining notes are on the crystal's structure and ground state.", "A non-collinear magnetic order, of which none was calculated, may be lower.", "r²SCAN can give a metal moments that are too large, or that the real one lacks, and can choose the wrong order."], "caution": "Some of these results are doubtful; see the notes after them.", "values": {"resistivity_300K_microohm_cm": null}, "structure": {"cell": {"a": 5.028, "c": 8.046}, "sites": [["Nb", "4f", "1/3", "2/3", 0.069], ["Mn", "2a", 0, 0, 0], ["Mn", "6h", 0.8282, 0.6564, 0.25]], "relaxed_in": "r²SCAN", "starting_structure": "a calculated one from the Materials Project"}, "ground_state": {"method": "r²SCAN", "program": "dft", "energy_above_hull_meV_per_atom": 0, "magnetic_order": "antiferromagnetic"}, "notes_on_the_results": {"notes": ["No value is given. The ground state has moments, which a run in PBEsol didn't keep, and this calculation is of the crystal without them.", "Its electrons' mean free path would be only a few atomic spacings, where the Boltzmann equation fails. The run's numbers follow all the same. They may be far off.", "The DFT code relaxed the crystal again in r²SCAN, where its volume is 12.1% smaller and its cell's proportions change by 2%. Linear response gave its harmonic phonons and their coupling to the electrons, on a mesh that stands for a supercell 14 Å wide. The electrons' smearing of 0.4 eV, with which the phonons were calculated, can hide a weak charge-density wave. For the sums over the Fermi surface, the phonons and their coupling were interpolated onto a much denser mesh.", "By the Boltzmann equation, phonons give a perfect crystal 242 μΩ cm at 300 K, as the inverse of its mean conductivity. It is 273 in the plane of a and b, and 197 along c.", "Carriers, in r²SCAN: a plasma energy of 3.16 eV, 1.55 states per eV per atom at the Fermi level, and a root mean square speed of 0.18 × 10⁶ m/s. The plasma energy is a root mean square over directions. It is 2.96 in the plane of a and b, and 3.51 along c. The density of states is averaged over much less than 0.1 eV, and a mean over that range differs from it.", "Scattering: λ = 2.19, and λ_tr = 2.16 with each collision counted by how much it turns the current. Half of λ_tr comes from phonons under 13.8 meV. The lifetime, by Drude's formula, is 2.03 fs.", "In μΩ cm, the resistivity is 1207 λ_tr over the square of the plasma energy in eV, times 0.96 for how fully 300 K excites the phonons, and times 0.96 for the rest: the current favours the states that scatter least, and the bands change within kT of the Fermi level. With only the temperature and the phonons' excitation changed, as in Ziman's formula, it rises by 0.358% per K at 300 K, and falls to 41.1 μΩ cm at 77 K, where that formula errs high. Half of the resistivity at 77 K comes from phonons under 11.3 meV.", "The mean free path, weighted by the current, is 0.468 nm. That is so short that a real crystal's resistivity would begin to saturate, below this value. A square wire 8 nm wide along c, the best of three directions at right angles, would have 204 μΩ cm, if its walls scatter every electron diffusely. Wires in other directions may differ: in our two tests on cubic metals, they gave up to 7% more in NiAl, and about twice as much in ReO₃.", "By Drude's formula, the resistivity is scaled from the plasma energy on the Fermi surface's mesh to the converged one. The mean free path isn't scaled, and its change with the mesh isn't given. With an eighth of the points on the mesh for the Fermi surface, the resistivity comes out within 1%, and the wire's differs by 1%. The full mesh's density of states is within 3% of the converged one. The phonons' own mesh wasn't refined. At q = (0.5, 0, 0) and q = (0.5, 0, 0.5) in the reciprocal axes of the cell that is given, where a distortion would double the primitive cell, the phonons are merely interpolated, so an instability there could be missed.", "Its λ is over 1.3, and one so large is often overstated. In our test, three compounds with one got about two to four times the λ that measurements give. The resistivity rises with λ. Spin fluctuations are left out, and if they are strong here they would add to the resistivity.", "The remaining notes are on the crystal's structure and ground state.", "In its magnetic order, a distortion strains the crystal by up to 1.3% and shifts atoms by up to 0.08 Å, which is averaged out in the structure that is given."]}, "run_times": {"this_property": ["r²SCAN single point, 2 runs (12 atoms): 14 s (75 k-points) and 18 s (847 k-points) on 4 vCPUs (Intel Xeon).", "r²SCAN relaxation (12 atoms, 320 k-points, 6 steps): 7 s on 16 vCPUs (AMD EPYC).", "r²SCAN DFPT electron–phonon coupling with its ground state, Boltzmann resistivity and Eliashberg equations (12 atoms, 144 k-points, 18-point q-mesh, 3,888-point fine k- and q-mesh): 28 min on 60 vCPUs (Intel Xeon).", "Together these used 28 vCPU-hours."]}}